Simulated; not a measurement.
{"property": "capture of carriers at a defect's level", "host": "α-Al₂O₃", "formula": "Al2O3", "space_group": "R-3c", "defect": "P on a site of O", "symbol": "P_O", "level": "(+7/+6)", "series": ["Capture at the levels of P_O in α-Al₂O₃", "Capture at the (+7/+6) level of P_O in α-Al₂O₃, alone and with a neighbouring defect", "Capture at the (+7/+6) level of defects on a site of O in α-Al₂O₃", "Capture at the (+7/+6) level of P on an anion's site, in several hosts"], "method": "Every value is calculated by DFT, and not measured, in our plane-wave PAW DFT code. Each is under its method's name: the screened hybrid HSE06; DD-r²SCAN, which is r²SCAN with a share of 1/ε∞ = 0.322 of unscreened exact exchange; the middle-range hybrid HISS; or plain r²SCAN, whose gap is too narrow. The cell has 190 sites, on r²SCAN's lattice, with one mean-value k-point and smooth cutoffs centred on 510 eV (HSE06 and HISS) and 540 eV (DD-r²SCAN and r²SCAN). Each charge's start came from a search of many sites, shapes and spins in r²SCAN and HSE06. HSE06 relaxed those starts. To find two states that a downhill path joins, one charge's structure is then given the other charge and relaxed. Each method relaxed both states at those spins, and followed each along the line through the minima, with closed shells kept unpolarised. Lower electronic states were searched for at both minima's structures, and not at the other points. The points take a looser SCF tolerance than the default, which moved a test's energy by under 0.2 meV. Where the carrier leaves its orbital on the defect, the difference of the two curves is extended as a straight line. Levels have Kumagai and Oba's correction (Phys. Rev. B 89, 195205), and count from that method's own band edges. The ions beyond the cell are added, as a second vibration that a point charge displaces, to the relaxation energies, Huang–Rhys factors, light, barriers and cross-sections. Cross-sections follow Alkauskas, Yan and Van de Walle (Phys. Rev. B 90, 075202), on each method's anharmonic curves. All take HSE06's electron–phonon coupling with the bands within 26 meV of the edge, uncorrected for the cell's charge, and a point charge's Sommerfeld factor at HSE06's harmonic mean mass. That analysis is by our own code. There is no spin–orbit coupling, dispersion term, vibrational entropy or narrowing of the gap by vibrations.", "lab_check": {"result": "This kind missed most of the marks that were set before it was compared with measurements. Only its levels passed. The figures are HSE06's, mostly for Si, Ge and GaN, and no gate oxide or silicon nitride was checked.", "levels": "Passed in HSE06 and DD-r²SCAN, and missed in the other two. 55 of 57 were found, and missed by 0.13 eV on average (10% of the gap), and by up to 0.67. DD-r²SCAN's missed by 0.13, HISS's by 0.18 and r²SCAN's by 0.28. Differences within a host missed by 0.14 eV, which is 90% of their mean size, though those over 0.2 eV had the right sign in 93% of pairs. The only three in oxides (Ga₂O₃ and ZnO) were all about 0.4 eV too shallow (34 to 71% of their depth). HSE06's gaps of GaN and AlN are 8% too narrow, and the other hybrids' 5 to 16% too wide. Oxides' gaps may be further off.", "relaxation_energies": "Missed. 20 were too large by 0.17 eV on average (53% of the measured mean), as an offset and not a factor, and the other hybrids' were larger still. In GaN about 0.07 eV of that comes from how the measured ones are defined. Changes within a host were good to 28%, and those over 0.1 eV had the right sign in 96% of pairs. Ten phonon energies were 37% too low, largely as they leave out the ions beyond the cell.", "light": "Missed. All 16 energies were too low, by 0.45 eV on average (17%; DD-r²SCAN's missed by 12% and HISS's by 11%) and by up to 1.3 in ZnO, though changes over 0.2 eV within a host all had the right sign. Ten widths in GaN were within 11% on average, but their order was unreliable.", "cross_sections": "Missed badly. 30 of 44 got a value. The 16 that release under three times their relaxation energy were off by a median factor of 10, and by up to 10⁵. The other 14 were off by a median factor of about 6,000, and by up to 10¹⁰ or more, nearly all too low, as were all 7 at attractive centres.", "barriers": "Missed. The cross-sections' own had a value for only 11, which missed by 0.02 eV on average, or as much as their size. Of the 16 classical barriers on the curves, 8 were under 0.1 eV, and the rest were 0.12 to 2.3 eV. So a high barrier or a small cross-section here doesn't show that the real capture is slow."}, "known_error": "A random sample, of 69 levels of 25 defects, was repeated in HSE06 in a cell about twice as large, at one k-point. In gaps over 2 eV the levels moved by 0.3% of the gap on average, the relaxation energies by 1.5% of their mean and the barriers by 5% of theirs. In narrower gaps those were 1.3%, 7% and 27%, the last mostly in a few cases. Cross-sections typically moved under twofold, but at worst by over 10⁵ (in Ge). By the later, fuller set of those repeats, about one in nine distances between the minima, and one in seven Huang–Rhys factors, moved by 10% or more. Searching 26 crossings in all coordinates changed their barriers by about 20% of their mean, and lowered 5 by over 0.1 eV. In a small cell, VASP's HSE06 repeated 172 sums of the two relaxation energies to 0.3% of their mean in the wider gaps, and to 0.5% in the narrower. In one more it ended in another electronic state, and was 55% higher. A barrier that rests on an extended curve is rough. Searching 47 defects again, with three times the random moves, found a state that was over 0.1 eV lower at 5 of their 154 stable charges (3%), all in oxides.", "definitions": "Q is the mass-weighted distance along the straight line from the higher charge's minimum (x = 0) to the lower's (x = 1). A charge's relaxation energy is its energy at the other's structure above its own minimum. Its phonon energy is from the cell's curvature along Q about that minimum, and its Huang–Rhys factor counts the phonons in its relaxation. A barrier on the curves is the least classical energy at which the two states meet, with the carrier at its band's edge. Tunnelling or a crossing off the line can make a real activation energy far lower, and a repulsive centre's field adds to it. Marcus's is (released − λ)²/4λ, for the mean relaxation energy λ, where the two are within twofold. A capture is inverted if it releases more than the final charge's relaxation energy. Light's energies are vertical ones, between the level and that band's edge. They're given where they lie in the gap and both charges keep the carrier on the defect, and don't show that it glows. A width is at half height, for a Gaussian. It takes one vibration along the line for all those in the cell, and so is narrower than they would give wherever soft and stiff ones both take part. A cross-section is for direct capture by many phonons alone, into one final structure, and is the coefficient over √(3kT/m), with the density-of-states mass. It leaves out capture through excited or hydrogen-like states, other vibrations, Auger capture and light, so a real one can be far larger. The carrier is taken to be in its band, though many oxides trap holes by themselves. A host's atom between the sites, with an empty site beside it, has sometimes just swung aside by about 1 Å, with its bonds whole. A small v is a vacancy.", "notes_with_values_in_HSE06_unless_they_name_another_method": ["Some of these results are doubtful; see the notes after them."], "band_gap_eV": {"HSE06": 8.11, "DD-r²SCAN": 10.15, "HISS": 9.45, "r²SCAN": 7.15}, "level_above_valence_band_eV": {"HSE06": 3.39, "DD-r²SCAN": 4.47, "HISS": 4.12, "r²SCAN": 2.5}, "distance_between_the_minima_u½Å": {"HSE06": 2.32, "DD-r²SCAN": 2.32, "HISS": 2.35, "r²SCAN": 2.31}, "longest_move_of_an_atom_Å": {"HSE06": 0.26, "DD-r²SCAN": 0.26, "HISS": 0.27, "r²SCAN": 0.26}, "part_of_each_relaxation_energy_from_ions_beyond_the_cell_eV": 0.39, "states": [{"charge": 7, "net_spin_μB": 0, "structure_in_HSE06": "One Al lies between the sites, with 6 O at 1.78 to 2.03 Å. One Al lies between the sites, with 6 O at 1.79 to 2.10 Å. One P lies between the sites, with 4 O at 1.49 to 1.57 Å. A 6-fold site of Al is empty, 1.61 Å from the Al, 4.10 Å from the Al and 1.55 Å from the P. A 6-fold site of Al is empty, 4.25 Å from the Al, 1.45 Å from the Al and 2.24 Å from the P. A 4-fold site of O is empty, 3.20 Å from the Al, 3.13 Å from the Al and 2.80 Å from the P. Of the host's other atoms, these have drawn apart: O–Al from 1.97 to 2.58 Å.", "relaxation_energy_eV": {"HSE06": 1.85, "DD-r²SCAN": 1.93, "HISS": 1.97, "r²SCAN": 1.82}, "phonon_energy_meV": {"HSE06": 49, "DD-r²SCAN": 50, "HISS": 50, "r²SCAN": 49}, "Huang_Rhys_factor": {"HSE06": 33.0, "DD-r²SCAN": 34.0, "HISS": 35.0, "r²SCAN": 33.0}}, {"charge": 6, "net_spin_μB": 1, "structure_in_HSE06": "One Al lies between the sites, with 6 O at 1.78 to 2.03 Å. One Al lies between the sites, with 6 O at 1.78 to 2.12 Å. One P lies between the sites, with 4 O at 1.49 to 1.57 Å. A 6-fold site of Al is empty, 1.61 Å from the Al, 4.09 Å from the Al and 1.54 Å from the P. A 4-fold site of O is empty, 3.20 Å from the Al, 3.12 Å from the Al and 2.79 Å from the P. Of the host's other atoms, these have drawn apart: O–Al from 1.97 to 2.59 Å.", "relaxation_energy_eV": {"HSE06": 1.66, "DD-r²SCAN": 1.73, "HISS": 1.76, "r²SCAN": 1.63}, "phonon_energy_meV": {"HSE06": 45, "DD-r²SCAN": 46, "HISS": 46, "r²SCAN": 45}, "Huang_Rhys_factor": {"HSE06": 31.0, "DD-r²SCAN": 32.0, "HISS": 33.0, "r²SCAN": 31.0}}], "electron_capture": {"reaction": "P_O(+7) + e⁻ → P_O(+6)", "centre": "attractive", "energy_released_eV": {"HSE06": 4.73, "DD-r²SCAN": 5.68, "HISS": 5.32, "r²SCAN": 4.65}, "barrier_rests_on_an_extended_curve_in": "HSE06, DD-r²SCAN and r²SCAN", "barrier_on_the_curves_eV": {"DD-r²SCAN": "over 2.5", "HISS": "not found, as too few points count"}, "Marcus's_barrier_eV": {"HSE06": 1.26, "DD-r²SCAN": 2.02, "HISS": 1.6, "r²SCAN": 1.25}, "emitted_light_eV": {"HSE06": 3.07, "DD-r²SCAN": 3.95, "HISS": 3.56, "r²SCAN": 3.02}, "its_width_at_0_K_eV": {"HSE06": 0.71, "DD-r²SCAN": 0.73, "HISS": 0.73, "r²SCAN": 0.7}, "absorbed_light_that_frees_the_carrier_eV": {"HSE06": 6.58, "DD-r²SCAN": 7.62, "HISS": 7.3, "r²SCAN": 6.47}, "doubts_on_the_cross_section": "An attractive centre often captures much faster through its hydrogen-like states.", "direct_multiphonon_cross_section_at_300_K_cm²": {"HSE06": "under 1e-24", "DD-r²SCAN": "under 1e-24", "r²SCAN": 1.1e-24}, "in_HSE06": {"coupling_eV_per_u½Å": 0.14, "coupling_taken_at": "P_O(+6)", "Sommerfeld_factor_at_300_K": 70.0}}, "hole_capture": {"reaction": "P_O(+6) + h⁺ → P_O(+7)", "centre": "repulsive", "energy_released_eV": {"HSE06": 3.39, "DD-r²SCAN": 4.47, "HISS": 4.12, "r²SCAN": 2.5}, "barrier_on_the_curves_eV": {"r²SCAN": 0.06}, "Marcus's_barrier_eV": {"HSE06": 0.38, "DD-r²SCAN": 0.94, "HISS": 0.68, "r²SCAN": 0.09}, "emitted_light_eV": {"HSE06": 1.54, "DD-r²SCAN": 2.53, "HISS": 2.15, "r²SCAN": 0.68}, "its_width_at_0_K_eV": {"HSE06": 0.79, "DD-r²SCAN": 0.81, "HISS": 0.82}, "absorbed_light_that_frees_the_carrier_eV": {"HSE06": 5.04, "DD-r²SCAN": 6.2, "HISS": 5.88, "r²SCAN": 4.13}, "doubts_on_the_cross_section": "The coupling along the line is very weak, as it is where symmetry forbids it, so other vibrations, or a band just past the edge, may carry the capture. A point charge overstates the repulsion of so heavy or weakly screened a carrier.", "direct_multiphonon_cross_section_at_300_K_cm²": {"HSE06": "under 1e-24", "DD-r²SCAN": "under 1e-24", "HISS": "under 1e-24", "r²SCAN": "under 1e-24"}, "in_HSE06": {"coupling_eV_per_u½Å": 0.001, "coupling_taken_at": "P_O(+7)", "Sommerfeld_factor_at_300_K": 2.4e-13}}, "agreement_between_methods": {"the_level_lies": {"in the gap's lower half": "HSE06, DD-r²SCAN, HISS and r²SCAN"}, "the_lower_barrier_on_the_curves_is": {"the hole's": "HSE06, DD-r²SCAN and r²SCAN"}, "the_electron's_capture_is": {"inverted": "HSE06, DD-r²SCAN, HISS and r²SCAN"}, "the_hole's_capture_is": {"inverted": "HSE06, DD-r²SCAN, HISS and r²SCAN"}, "range_of_λ_among_the_hybrids_as_percent_of_its_mean": 6}, "atoms_in_HSE06": {"orbital_that_takes_the_carrier": "By Löwdin's projections at x = 0.5 and one k-point, which can make like atoms differ, it has 32% on Al3 (mostly p) and 32% on Al4 (mostly p), and 4% on the half of the atoms that is furthest from the defect.", "bonds_and_near_distances_that_change_most_Å_from_+7_to_+6": ["Al3–Al4 3.68 → 3.20", "Al3–O15 1.809 → 1.984", "Al4–O16 1.808 → 1.982", "O13–Al5 2.059 → 1.994", "Al6–O12 2.042 → 1.984", "O14–Al7 2.047 → 1.994", "Al6–O16 1.961 → 1.910"], "columns": "atom | place at x = 0, in Å from the defect's middle | move to x = 1, in Å | moments at x = 0 and 1, in μB | Bader charges likewise", "nearest_atoms": ["Al1 | -0.06 -0.10 -2.82 | -0.01 0.00 0.00 | 0.00 0.01 | 2.58 2.58", "Al2 | 0.02 0.04 2.88 | 0.01 -0.01 0.00 | 0.00 0.01 | 2.58 2.58", "P1 | 0.63 1.21 -0.39 | -0.01 -0.01 0.01 | 0.00 0.02 | 3.89 3.88", "O1 | -0.75 1.35 0.18 | -0.01 0.03 0.00 | 0.00 0.01 | -1.64 -1.64", "O2 | 1.55 0.09 -0.02 | 0.03 0.02 0.01 | 0.00 0.01 | -1.63 -1.64", "O3 | 0.70 1.34 -1.93 | -0.01 -0.01 0.01 | 0.00 0.00 | -1.68 -1.68", "O4 | 1.45 2.48 0.00 | -0.01 0.00 0.00 | 0.00 0.00 | -1.68 -1.68", "O5 | -1.66 0.08 -2.05 | -0.02 0.02 -0.03 | 0.00 0.01 | -1.72 -1.72", "O6 | 0.93 -1.36 2.23 | 0.03 -0.01 0.03 | 0.00 0.01 | -1.72 -1.72", "O7 | 0.80 -1.49 -2.08 | 0.00 0.02 -0.01 | 0.00 0.02 | -1.71 -1.73", "O8 | -1.67 -0.05 2.28 | 0.02 0.01 0.01 | 0.00 0.02 | -1.71 -1.73", "O9 | 0.76 1.58 2.32 | 0.00 0.00 0.01 | 0.00 0.00 | -1.71 -1.71", "O10 | -0.76 -1.25 -4.12 | -0.01 0.01 0.00 | 0.00 0.00 | -1.73 -1.73", "O11 | 1.51 0.02 -4.02 | 0.00 0.00 -0.01 | 0.00 0.00 | -1.72 -1.73", "Al4 | -2.54 -1.32 1.09 | 0.22 -0.01 -0.14 | 0.00 0.28 | 2.58 2.23", "O12 | -1.61 -2.53 2.21 | 0.01 -0.04 0.04 | 0.00 0.04 | -1.72 -1.73", "O13 | -1.38 -2.68 -2.02 | -0.04 -0.01 -0.05 | 0.00 0.04 | -1.71 -1.73", "Al5 | 0.10 -2.79 -3.45 | -0.02 0.00 0.07 | 0.00 0.00 | 2.59 2.59", "O14 | -3.24 0.03 0.12 | 0.00 0.01 -0.01 | 0.00 0.02 | -1.71 -1.72", "Al6 | -2.42 -1.33 3.65 | 0.00 -0.01 -0.07 | 0.00 0.00 | 2.59 2.59", "O15 | 0.83 -4.01 -2.12 | -0.06 0.04 0.06 | 0.00 0.00 | -1.73 -1.72", "O16 | -3.87 -1.31 2.33 | 0.07 -0.03 -0.06 | 0.00 0.00 | -1.72 -1.72", "Al7 | -4.79 0.07 1.45 | 0.07 -0.04 -0.01 | 0.00 0.00 | 2.59 2.59"]}, "curves_in_HSE06": {"columns": "x | Q in u½Å | the cell's energy in eV above its own minimum, of P_O(+7) | of P_O(+6). Brackets mark a point that the curve leaves out, as one charge's electrons are changing their state there or before it, and a dash one that wasn't obtained.", "points": ["-1.23 | -2.87 | 2.620 | –", "-0.92 | -2.14 | 1.414 | (4.169)", "-0.62 | -1.43 | 0.610 | (3.085)", "-0.31 | -0.71 | 0.147 | 2.095", "0.00 | 0.00 | 0.000 | 1.261", "0.25 | 0.58 | 0.095 | 0.720", "0.50 | 1.16 | 0.373 | 0.324", "0.75 | 1.74 | 0.830 | 0.082", "1.00 | 2.32 | 1.458 | 0.000", "1.33 | 3.08 | 2.531 | 0.145", "1.66 | 3.86 | 3.911 | 0.608", "2.00 | 4.65 | 5.542 | 1.410", "2.35 | 5.45 | 7.415 | 2.614"]}, "host_crystal": {"primitive_cell_Å": ["-4.7596 0.0000 0.0000", "2.3798 -4.1219 0.0000", "-2.3798 1.3740 4.3321"], "supercell_matrix": [[-2, -3, -1], [0, 2, -1], [3, 0, -1]], "nearest_image_Å": 12.7, "means_over_directions_in_r²SCAN": {"optical_permittivity": 3.1, "static_permittivity": 10.1, "mean_longitudinal_optical_phonon_meV": 108}, "masses_of_one_band_and_valley_in_HSE06": {"electron": {"density_of_states": 0.38, "harmonic_mean": 0.38}, "hole": {"density_of_states": 2.1, "harmonic_mean": 0.9}}}, "notes_on_the_results": {"notes_with_values_in_HSE06_unless_they_name_another_method": ["In P_O(+7), P has left its site.", "In P_O(+6), P has left its site.", "P_O(+6) is never the lowest charge (a negative U), by at least 2.41 eV: +7 and +5 are equal at 0.98 eV from the valence band's edge.", "The search for starts, in HSE06 or r²SCAN, met a state well under its own lowest P_O(+6), at this charge or another, in which the host had rearranged further or another defect had formed. That state wasn't taken as a start.", "In HSE06, DD-r²SCAN, HISS and r²SCAN the charge correction of P_O(+7) is large or fits poorly, so the level is less sure.", "In HSE06, DD-r²SCAN, HISS and r²SCAN the charge correction of P_O(+6) is large or fits poorly, so the level is less sure."]}, "run_times": ["HSE06 relaxation and search for lower electronic states in our DFT code, 3 runs (190 atoms): 17 to 26 s each on one H100.", "HSE06 in our DFT code: both charges' relaxations, the points of both curves, and the searches for lower electronic states (190 atoms): 151 s on one H100.", "HSE06 relaxation of the perfect supercell, and band edges in the primitive cell, in our DFT code (190 atoms): 22 s on one H200.", "HSE06 electron–phonon couplings with the band edges in our DFT code (190 atoms): 105 s on one H100.", "DD-r²SCAN in our DFT code: both charges' relaxations, the points of both curves, and the searches for lower electronic states (190 atoms): 172 s on one H100.", "DD-r²SCAN relaxation of the perfect supercell, and band edges in the primitive cell, in our DFT code (190 atoms): 14 s on one H200.", "HISS in our DFT code: both charges' relaxations, the points of both curves, and the searches for lower electronic states (190 atoms): 180 s on one H100.", "HISS relaxation of the perfect supercell, and band edges in the primitive cell, in our DFT code (190 atoms): 28 s on one H200.", "r²SCAN in our DFT code: both charges' relaxations, the points of both curves, and the searches for lower electronic states (190 atoms): 690 s on 32 vCPUs (Intel Xeon).", "r²SCAN relaxation of the perfect supercell, and band edges in the primitive cell, in our DFT code (190 atoms): 12 s on 32 vCPUs (AMD EPYC)."]}